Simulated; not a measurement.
{"subject": "Segregation of Mo in place of Si to the coincidence interface of Si-terminated CoSi2(111) with Ta-terminated WC-type TaN(0001)", "series": ["Guests in place of Si at the coincidence interface of Si-terminated CoSi2(111) with Ta-terminated WC-type TaN(0001), in which the guest changes", "Mo in place of Si at the interfaces of CoSi2 (fluorite), in which the other material or the faces that meet changes"], "method": "Plane-wave PAW r²SCAN, at a cutoff of 510 eV, with no spin–orbit coupling, zero-point energy or entropy. The periodic cell has 189 sites and one guest for every 0.86 nm² of the interface, 9.9 Å from its images. Its size is fixed, and its second interface, whose atoms are held, is 15.5 Å away across the CoSi2. The learned potential PET-MAD proposed forms at the interface from 78 starts. r²SCAN relaxed 8 of those forms, mostly the likeliest to be lowest. The perfect crystal, in a cell of 96 sites, was searched likewise. Throughout, the perfect crystal included, the guest replaces one Si atom. It may prefer another sort of site, which isn't compared here. A guest beside a vacancy wasn't tried, and a large one may lie lower there. Nor was it tried on the sites of the TaN or inside that, where it may lie lower. Relaxations ran to 0.015 eV/Å, looser than the program's default, on 4 k-points with a Gaussian smearing of 0.25 eV. Each energy is a single point on 24 k-points, at a smearing of 0.15 eV, with a search for lower electronic states, extrapolated to no smearing. In those the program solves a few k-points and interpolates to the rest, which isn't its default, and the search's trials take a coarser mesh. The other cells' meshes are about as dense. The other methods are such single points on r²SCAN's lowest structures, scaled to their own volume of CoSi2: PBEsol (480 eV, lengths × 0.9993) and RPBE (480 eV, lengths × 1.0144). Neighbours are an element's atoms up to 1.25 times as far as its nearest. A segregation energy is a form's energy less that of the guest's lowest form in the perfect crystal, so a negative one means that the interface binds it. Whether the guest would dissolve or precipitate isn't tested.", "known_errors": "In our tests on 6 cases at interfaces, twice the area moved the lowest segregation energy by 0.04 eV on average (8% of the mean size, and at most 0.11 eV), and the change in the work of separation by 0.07 eV on average (8% of the mean size, and at most 0.18 eV). Harder searches on other potentials found a form over 0.05 eV lower, in the bulk or at the interface, in none of 20 random cases, and on the faces in 4 of 20. None of those tests had a compound wire or SiO2. ", "lab_check": "Too few measurements could be compared to pass or fail our segregation energies at interfaces. Against the only one, a loosely measured enthalpy at Al's interface with Al₂O₃, r²SCAN bound the guest too weakly, by 57% of the measured size.", "clean_interface": {"method": "r²SCAN", "surface_cells_of_wire_and_partner": [7, 12], "angle_between_their_shortest_lattice_vectors_deg": 10.9, "wire_strain_percent": 0, "partner_principal_strains_percent": [-2.2, -2.2], "wire_thickness_A": 15.5, "partner_thickness_A": 11.0, "wire_atoms_in_a_full_layer": 21, "wire_atoms_added_at_the_interface": 0, "wires_outer_layers": [{"atoms": 21, "spacing_from_the_partners_first_layer_A": 2.78}], "pairs_across_the_interface": {"Co-N": {"shortest_A": 3.96}, "Co-Ta": {"shortest_A": 2.75, "within_3.55_A": {"pairs_per_nm2": 21.0, "mean_A": 3.06}}, "Si-N": {"shortest_A": 3.57}, "Si-Ta": {"shortest_A": 2.42, "within_3.37_A": {"pairs_per_nm2": 25.7, "mean_A": 2.79}}}, "a_layer_of_the_wire": "It has 3 planes, over which its values are means. The outermost plane is 2.15 Å from the partner's first layer.", "work_of_separation_J_m2": 3.88, "work_of_parting_one_layer_within_the_wire_J_m2": 2.96, "found_by": "learned potentials' searches over translations and the number of the wire's formula units, with the lowest forms relaxed in r²SCAN. The orientation and termination were chosen, and the interface was kept sharp."}, "doubts": ["Some of these results are doubtful; see the notes after them."], "in_the_perfect_crystal": [{"form": "in place of Si", "r²SCAN": {"site_without_the_guest": {"neighbours": "4 Co at a mean 2.30 Å and 6 Si at a mean 2.66 Å", "Voronoi_volume_A3": 13.5}, "guest_to_neighbours_A": {"Co": [2.32, 2.32, 2.32, 2.32], "Si": [2.69, 2.69, 2.69, 2.69, 2.69, 2.69]}, "guest_Voronoi_volume_A3": 13.9, "largest_move_of_the_host_A": 0.04, "guest_Bader_charge_e": 0.8}}], "at_the_interface": [{"form": "off its site, 2.9 Å from the plane, with one Si site left empty 1.9 Å away", "such_places_per_nm2": 1.17, "r²SCAN": {"site_without_the_guest": {"neighbours": "3 Co at a mean 2.23 Å, 3 Si at a mean 2.59 Å and 3 Ta at a mean 2.76 Å", "Voronoi_volume_A3": 13.0}, "guest_off_that_site_A": 1.94, "guest_to_neighbours_A": {"Si": [2.41, 2.44, 2.5, 2.51, 2.52, 2.63, 2.64], "Co": [2.7, 2.8, 2.81, 2.81, 2.84, 3.0]}, "guest_Voronoi_volume_A3": 13.0, "largest_move_of_the_host_A": 1.44, "guest_Bader_charge_e": 0.38, "segregation_energy_eV": -0.36}}, {"form": "in place of Si, 2.4 Å from the plane", "such_places_per_nm2": 1.17, "r²SCAN": {"site_without_the_guest": {"neighbours": "4 Co at a mean 2.32 Å and 6 Si at a mean 2.68 Å", "Voronoi_volume_A3": 13.5}, "guest_to_neighbours_A": {"Co": [2.32, 2.34, 2.35, 2.41], "Si": [2.67, 2.67, 2.71, 2.75, 2.77, 2.78]}, "guest_Voronoi_volume_A3": 14.1, "largest_move_of_the_host_A": 0.25, "guest_Bader_charge_e": 0.77, "segregation_energy_eV": -0.15}}, {"form": "in place of Si, 2.5 Å from the plane", "such_places_per_nm2": 1.17, "r²SCAN": {"site_without_the_guest": {"neighbours": "4 Co at a mean 2.36 Å and 6 Si at a mean 2.60 Å", "Voronoi_volume_A3": 13.1}, "guest_to_neighbours_A": {"Co": [2.28, 2.32, 2.45, 2.47], "Si": [2.47, 2.59, 2.6, 2.67, 2.69, 2.77]}, "guest_Voronoi_volume_A3": 13.6, "largest_move_of_the_host_A": 0.1, "guest_Bader_charge_e": 0.72, "segregation_energy_eV": 0.05}}, {"form": "off its site, 2.9 Å from the plane, with one Si site (the tightest) left empty 1.9 Å away", "such_places_per_nm2": 1.17, "r²SCAN": {"site_without_the_guest": {"neighbours": "3 Co at a mean 2.20 Å, 3 Si at a mean 2.57 Å and 3 Ta at a mean 2.72 Å", "Voronoi_volume_A3": 12.6}, "guest_off_that_site_A": 1.9, "guest_to_neighbours_A": {"Si": [2.39, 2.46, 2.49, 2.52, 2.53, 2.63, 2.65], "Co": [2.7, 2.74, 2.79, 2.8, 2.88, 3.02]}, "guest_Voronoi_volume_A3": 13.0, "largest_move_of_the_host_A": 1.45, "guest_Bader_charge_e": 0.39, "segregation_energy_eV": 0.09}}, {"form": "in place of Si, 2.5 Å from the plane", "such_places_per_nm2": 1.17, "r²SCAN": {"site_without_the_guest": {"neighbours": "4 Co at a mean 2.35 Å and 6 Si at a mean 2.60 Å", "Voronoi_volume_A3": 13.1}, "guest_to_neighbours_A": {"Co": [2.27, 2.32, 2.4, 2.47], "Si": [2.5, 2.59, 2.67, 2.67, 2.71, 2.75]}, "guest_Voronoi_volume_A3": 13.6, "largest_move_of_the_host_A": 0.12, "guest_Bader_charge_e": 0.73, "segregation_energy_eV": 0.17}}, {"form": "off its site, 2.9 Å from the plane, with one Si site left empty 2.5 Å away", "such_places_per_nm2": 1.17, "r²SCAN": {"site_without_the_guest": {"neighbours": "4 Co at a mean 2.32 Å and 6 Si at a mean 2.59 Å", "Voronoi_volume_A3": 12.9}, "guest_off_that_site_A": 2.47, "guest_to_neighbours_A": {"Si": [2.4, 2.41, 2.46, 2.51, 2.6, 2.65, 2.8], "Co": [2.63, 2.7, 2.76, 2.88, 2.89, 3.06]}, "guest_Voronoi_volume_A3": 13.1, "largest_move_of_the_host_A": 1.25, "guest_Bader_charge_e": 0.4, "segregation_energy_eV": 0.2}}, {"form": "in place of Si, 1.0 Å from the plane (the roomiest site)", "such_places_per_nm2": 1.17, "r²SCAN": {"site_without_the_guest": {"neighbours": "3 Co at a mean 2.28 Å, 3 Si at a mean 2.64 Å and 3 Ta at a mean 2.70 Å", "Voronoi_volume_A3": 14.0}, "guest_to_neighbours_A": {"Co": [2.28, 2.31, 2.33], "Ta": [2.58, 2.83, 2.85], "Si": [2.66, 2.69, 2.69]}, "guest_Voronoi_volume_A3": 14.6, "largest_move_of_the_host_A": 0.13, "guest_Bader_charge_e": 0.2, "segregation_energy_eV": 1.28}}], "lowest_form": {"segregation_energy_eV": {"r²SCAN": -0.36, "PBEsol": -0.55, "RPBE": -0.58}, "agreement": "The methods agree on the sign. In r²SCAN, PBEsol and RPBE the interface binds the guest. They span 0.22 eV, or 38% of the largest."}, "cohesion": {"method": "The cell is parted between its two materials by 13 Å of vacuum, with a dipole correction, and relaxed. The change in the work of separation is the guest's energy on the faces less that in its lowest form at the interface (Rice and Wang's measure), so a positive one strengthens it and a negative one embrittles it. This is ideal brittle parting, with no plasticity, and it matters only as far as the guest gathers there. r²SCAN relaxed 3 of the potential's forms on the faces. The two materials stay joined at the cell's second interface.", "lab_check": "This sort missed its lab check, of the sign of a guest's effect on adhesion. With the guest in the lowest form that counted on either face, r²SCAN (in some cases r²SCAN+rVV10) had the right sign in 12 of 13 cases where it lowers a measured adhesion, and in 6 of 11 where it raises one (3 of 11 before we found values on oxides' faces unsound, and stopped counting them). With the guest kept on the wire's face those were 9 of 13 and 9 of 11. Most of the measurements are loose, and a bare face can be far more reactive than a real one.", "with_the_guest_on_the_face_of_the_wire": {"form": "in place of Si, 2.9 Å beneath the outermost plane of the face of CoSi2", "r²SCAN": {"site_without_the_guest": {"neighbours": "4 Co at a mean 2.31 Å and 6 Si at a mean 2.65 Å", "Voronoi_volume_A3": 13.4}, "guest_to_neighbours_A": {"Co": [2.3, 2.33, 2.33, 2.33], "Si": [2.68, 2.68, 2.68, 2.71, 2.72, 2.72]}, "guest_Voronoi_volume_A3": 14.0, "largest_move_of_the_host_A": 0.09, "guest_Bader_charge_e": 0.81, "change_in_work_function_eV": 0.0, "segregation_energy_eV": -0.31}, "change_in_work_of_separation_eV_per_guest": {"r²SCAN": 0.05, "PBEsol": 0.27, "RPBE": 0.33}, "at_this_coverage": {"r²SCAN": {"J_m2": 0.01, "percent_of_the_clean_work": 0.2}}, "agreement": "In PBEsol and RPBE it raises the work of this parting, which may not be the easiest. In r²SCAN the value is within 0.05 eV of zero. They span 0.28 eV, or 85% of the largest."}, "with_the_guest_on_the_face_of_the_other_material": "No form there counted, so there's no value, though that parting may be the easier one.", "notes_on_the_results": {"doubts": ["The clean CoSi2 parts more easily within itself, so this isn't where the joint would break, and its own atoms may also gain by staying on the other face."]}}, "structure": {"about": "The lowest form at the interface, relaxed in r²SCAN, in Å, from the guest outwards. The interface is normal to z.", "cell": [[9.396, 3.255, 0.0], [-7.517, 6.51, 0.0], [-0.164, 0.915, 26.537]], "atoms": "Mo 0.00 0.00 0.00; Si 1.94 0.98 -1.02; Si -1.96 1.01 -1.04; Si -2.15 -1.14 0.58; Si 1.51 -0.98 1.74; Si -0.04 -2.33 -0.96; Si -0.10 2.04 1.65; Si -0.02 -0.22 -2.63; Co -0.01 2.00 -1.82; Co -2.14 0.98 1.52; Co -0.39 -2.25 1.63; Co 1.86 -1.27 -1.68; Co -1.89 -1.23 -1.73; Co 2.01 1.26 1.85; Ta -0.26 0.47 3.88; Co 3.37 -2.20 0.85; Si 3.75 -0.22 1.87; Si 1.72 -3.37 1.85; Si 3.60 2.17 0.42; Si -0.08 4.14 -0.98; Si -0.41 -4.27 0.56; Si -3.86 2.07 0.25; Si 1.83 3.08 -2.59; Si 1.88 3.55 1.85; Si -2.28 -3.32 1.87; Si -2.44 3.28 1.81; Si -1.82 3.11 -2.66; Co -0.35 4.30 1.45; Si -3.80 -2.30 -1.02; Si -0.03 1.94 -4.13; Si 3.72 -0.20 -2.64; Si -3.73 -0.23 -2.67; Si -4.22 0.19 1.86; Co 3.75 1.95 -1.87; Ta 0.68 -2.24 4.01; Si 3.78 -2.36 -1.32; Si -1.85 -3.42 -2.56; Si 1.84 -1.32 -4.07; Co -3.71 1.98 -2.01; Si 1.85 -3.42 -2.62; Si -1.90 -1.32 -4.10; Ta -2.14 -1.64 3.89; Co -4.01 -2.08 1.49; Co 0.02 -4.50 -1.64; Ta 2.53 -0.08 4.10; Co -0.02 -0.24 -4.88; Ta 1.60 2.59 4.10; Ta -3.05 1.06 3.99; Ta -1.17 3.18 3.99; Si 5.43 -1.18 0.34; N 0.98 -0.61 5.47; N -1.82 -0.04 5.42; Si -5.56 0.87 -1.38; N 0.04 2.09 5.47; Ta 3.50 -2.72 3.91; Si 3.73 1.92 -4.18; Si -3.79 1.92 -4.26; Co 1.85 3.03 -4.88; Ta -1.14 -4.43 3.93; Si 1.84 0.84 -5.70; Si -1.90 0.82 -5.71; Co -5.90 1.23 0.74; Co 5.65 -1.21 -1.88; Co -1.90 3.01 -4.94; Si -0.04 -4.57 -4.07; N -0.90 -2.76 5.41; Co 3.70 -0.26 -4.92; Si -0.04 -2.41 -5.70; Co -3.79 -0.26 -4.94; Co 1.81 -3.49 -4.90; Co -1.89 -3.49 -4.87; N 2.88 1.57 5.50; Ta -4.99 -1.19 3.94; N 1.95 -3.33 5.42; N -2.76 2.69 5.43; Ta 5.42 -0.59 3.93; N 3.84 -1.14 5.45; Ta -0.26 0.49 6.88; N -3.70 -2.22 5.40; Si -0.02 4.10 -5.67; Si 5.61 -1.32 -4.18; N -4.63 0.47 5.42; Si -0.05 -0.31 -7.20; Si 3.71 -2.43 -5.69; Ta -5.87 1.51 3.92; Si -3.80 -2.44 -5.68; Ta 0.69 -2.23 6.89; Ta -2.13 -1.67 6.86; Ta 2.57 -0.05 6.92; Ta 1.63 2.67 6.92; Ta -3.07 1.04 6.88; Ta -1.19 3.21 6.89; Si 1.85 2.93 -7.19; Si -1.93 2.94 -7.23; Si -5.68 0.84 -5.70; Si 3.69 -0.31 -7.21; Si -3.81 -0.29 -7.22; Ta 3.51 -2.76 6.88; Si 1.79 -3.57 -7.20; Si -1.92 -3.55 -7.18; Ta -1.18 -4.39 6.88; Co 1.82 0.76 -8.02; Co -1.92 0.76 -8.03; Co -0.07 -2.48 -8.02; N 1.00 -0.59 8.34; N -1.82 -0.04 8.32; Ta -4.94 -1.13 6.89; N 0.07 2.13 8.34; N 6.67 -1.68 5.42; Ta 5.40 -0.59 6.87; N -0.88 -2.75 8.33; Co -0.02 4.01 -7.98; N 2.90 1.59 8.35; Si -0.05 1.85 -8.79; Si 1.81 -1.42 -8.80; Si -1.95 -1.41 -8.80; Co 3.67 -2.51 -8.00; N -2.75 2.68 8.34; Co -3.82 -2.45 -7.98; N 1.95 -3.30 8.35; Ta -5.88 1.58 6.89; N 3.84 -1.13 8.34; N -7.44 1.03 5.45; N -3.69 -2.21 8.33; N -4.63 0.51 8.35; Si 3.69 1.85 -8.78; Si -3.82 1.83 -8.79; Ta -0.24 0.51 9.78; Co -5.69 0.77 -8.02; Si -0.05 -4.66 -8.78; Ta 0.69 -2.21 9.80; Ta 2.58 -0.03 9.79; Ta -2.13 -1.66 9.77; Ta 1.65 2.69 9.81; Ta -3.07 1.07 9.79; Si 5.59 -1.40 -8.58; Ta -1.18 3.23 9.79; Si 1.84 0.70 -10.27; Si -1.97 0.74 -10.27; Si -0.10 -2.58 -10.28; Ta 3.52 -2.74 9.81; N 6.65 -1.66 8.34; Ta -1.18 -4.37 9.81; Si -0.05 3.96 -10.24; Ta -4.94 -1.11 9.81; Si 3.66 -2.57 -10.25; Ta 5.40 -0.57 9.81; Si -3.85 -2.52 -10.25; N -7.44 1.05 8.36; N 1.00 -0.58 11.20; N -1.81 0.00 11.20; Si -0.08 -0.38 -11.37; Co -0.07 1.79 -11.27; N 0.09 2.15 11.21; Co 1.79 -1.47 -11.29; Co -1.96 -1.45 -11.28; Ta -5.88 1.60 9.85; N -0.89 -2.73 11.22; N 2.91 1.59 11.23; Si -5.72 0.71 -10.28; N -2.73 2.72 11.23; Co 3.59 1.80 -11.21; N 1.95 -3.27 11.29; N 3.84 -1.11 11.25; Co -3.80 1.71 -11.22; Co -0.02 -4.65 -11.21; Si 1.77 3.00 -11.67; N -4.62 0.53 11.29; Co 5.56 -1.46 -10.78; Si -2.00 3.03 -11.70; N 1.96 4.32 11.30; Si 3.84 -0.42 -11.71; Si -3.93 -0.47 -11.68; Si 1.93 -3.67 -11.68; Si -2.07 -3.75 -11.71; N 5.70 1.07 11.24; Ta -0.24 0.52 12.71; Ta 0.66 -2.17 12.70; Ta 2.55 -0.09 12.65; Ta -2.16 -1.58 12.64; Ta 1.65 2.66 12.71; Ta -3.03 1.09 12.70; Ta -1.10 3.25 12.66; N 6.66 -1.63 11.25; Ta -1.16 -4.31 12.74; Ta 3.55 -2.77 12.73; Ta 4.41 2.15 12.74; Ta 5.40 -0.56 12.79; Ta -5.88 1.61 12.95"}, "notes_on_the_results": {"doubts": ["A form that counts at the interface moves three or more of the host's atoms by over 0.6 Å in this narrow cell, so its energy may depend on the coverage. "]}, "run_times": ["relaxations with the learned potential PET-MAD, which propose the guest's sites, 3 runs (96 to 189 atoms): 63 to 646 s each on 16 vCPUs (AMD EPYC, Intel Xeon).", "r²SCAN relaxation, 15 runs (96 to 189 atoms): 70 to 2,597 s each on 8 vCPUs (AMD EPYC, Intel Xeon).", "r²SCAN single point, with a search for lower electronic states, in the DFT code, 2 runs (96 atoms): 477 to 517 s each on 8 vCPUs (AMD EPYC).", "PBEsol stresses of the perfect crystal, for its lattice, in the DFT code (3 atoms): 6 s on 16 vCPUs (AMD EPYC).", "PBEsol single point, with a search for lower electronic states, in the DFT code, 2 runs (96 atoms): 265 to 275 s each on 8 vCPUs (AMD EPYC, Intel Xeon).", "RPBE stresses of the perfect crystal, for its lattice, in the DFT code (3 atoms): 6 s on 16 vCPUs (AMD EPYC).", "RPBE single point, with a search for lower electronic states, in the DFT code, 2 runs (96 atoms): 225 to 495 s each on 8 vCPUs (AMD EPYC, Intel Xeon).", "r²SCAN single point, with a search for lower electronic states, in the DFT code, 2 runs (189 atoms): 69 to 684 s each on one H200.", "r²SCAN single point, with a search for lower electronic states, in the DFT code, 7 runs (189 atoms): 1,618 to 3,773 s each on 16 vCPUs (AMD EPYC, Intel Xeon).", "PBEsol single point, with a search for lower electronic states, in the DFT code, 3 runs (189 atoms): 37 to 45 s each on one H100.", "PBEsol single point, with a search for lower electronic states, in the DFT code, 2 runs (189 atoms): 41 to 43 s each on one H200.", "RPBE single point, with a search for lower electronic states, in the DFT code, 3 runs (189 atoms): 35 to 47 s each on one H100.", "RPBE single point, with a search for lower electronic states, in the DFT code, 2 runs (189 atoms): 30 to 46 s each on one H200.", "r²SCAN relaxation (189 atoms): 21 s on one H200.", "r²SCAN relaxation, 4 runs (189 atoms): 20 to 29 s each on one H100.", "r²SCAN single point, with a search for lower electronic states, in the DFT code, 3 runs (189 atoms): 458 to 556 s each on one H100."]}